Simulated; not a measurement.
{"property": "capture of carriers at a defect's level", "host": "wurtzite AlN", "formula": "AlN", "space_group": "P6_3mc", "defect": "B on a site of Al next to B on a site of Al", "symbol": "B_Al–B_Al", "level": "(-1/-2)", "method": "Every value is calculated by DFT, and not measured, in our plane-wave PAW DFT code. Each is under its method's name: the screened hybrid HSE06; DD-r²SCAN, which is r²SCAN with a share of 1/ε∞ = 0.236 of unscreened exact exchange; the middle-range hybrid HISS; or plain r²SCAN, whose gap is too narrow. The cell has 160 sites, on r²SCAN's lattice, with one mean-value k-point and smooth cutoffs centred on 480 eV (HSE06 and HISS) and 510 eV (DD-r²SCAN and r²SCAN). Each charge's start came from a search of many sites, shapes and spins in r²SCAN and HSE06, on an earlier build. HSE06 relaxed those starts. To find two states that a downhill path joins, one charge's structure is then given the other charge and relaxed. Each method relaxed both states at those spins, and followed each along the line through the minima, with closed shells kept unpolarised. Lower electronic states were searched for at both minima's structures, and not at the other points. The points take a looser SCF tolerance than the default, which moved a test's energy by under 0.2 meV. Where the carrier leaves its orbital on the defect, the difference of the two curves is extended as a straight line. Levels have Kumagai and Oba's correction (Phys. Rev. B 89, 195205), and count from that method's own band edges. The ions beyond the cell are added, as a second vibration that a point charge displaces, to the relaxation energies, Huang–Rhys factors, light, barriers and cross-sections. Cross-sections follow Alkauskas, Yan and Van de Walle (Phys. Rev. B 90, 075202), on each method's anharmonic curves. All take HSE06's electron–phonon coupling with the bands within 26 meV of the edge, uncorrected for the cell's charge, and a point charge's Sommerfeld factor at HSE06's harmonic mean mass. That analysis is by our own code. There is no spin–orbit coupling, dispersion term, vibrational entropy or narrowing of the gap by vibrations.", "lab_check": {"result": "This kind missed most of the marks that were set before it was compared with measurements. Only its levels passed. The figures are HSE06's, mostly for Si, Ge and GaN, and no gate oxide or silicon nitride was checked.", "levels": "Passed in HSE06 and DD-r²SCAN, and missed in the other two. 55 of 57 were found, and missed by 0.13 eV on average (10% of the gap), and by up to 0.67. DD-r²SCAN's missed by 0.13, HISS's by 0.18 and r²SCAN's by 0.28. Differences within a host missed by 0.14 eV, which is 90% of their mean size, though those over 0.2 eV had the right sign in 93% of pairs. The only three in oxides (Ga₂O₃ and ZnO) were all about 0.4 eV too shallow (34 to 71% of their depth). HSE06's gaps of GaN and AlN are 8% too narrow, and the other hybrids' 5 to 16% too wide. Oxides' gaps may be further off.", "relaxation_energies": "Missed. 20 were too large by 0.17 eV on average (53% of the measured mean), as an offset and not a factor, and the other hybrids' were larger still. In GaN about 0.07 eV of that comes from how the measured ones are defined. Changes within a host were good to 28%, and those over 0.1 eV had the right sign in 96% of pairs. Ten phonon energies were 37% too low, largely as they leave out the ions beyond the cell.", "light": "Missed. All 16 energies were too low, by 0.45 eV on average (17%; DD-r²SCAN's missed by 12% and HISS's by 11%) and by up to 1.3 in ZnO, though changes over 0.2 eV within a host all had the right sign. Ten widths in GaN were within 11% on average, but their order was unreliable.", "cross_sections": "Missed badly. 30 of 44 got a value. The 16 that release under three times their relaxation energy were off by a median factor of 10, and by up to 10⁵. The other 14 were off by a median factor of about 6,000, and by up to 10¹⁰ or more, nearly all too low, as were all 7 at attractive centres.", "barriers": "Missed. The cross-sections' own had a value for only 11, which missed by 0.02 eV on average, or as much as their size. Of the 16 classical barriers on the curves, 8 were under 0.1 eV, and the rest were 0.12 to 2.3 eV. So a high barrier or a small cross-section here doesn't show that the real capture is slow."}, "known_error": "A random sample, of 69 levels of 25 defects, was repeated in HSE06 in a cell about twice as large, at one k-point. In gaps over 2 eV the levels moved by 0.3% of the gap on average, the relaxation energies by 1.5% of their mean and the barriers by 5% of theirs. In narrower gaps those were 1.3%, 7% and 27%, the last mostly in a few cases. Cross-sections typically moved under twofold, but at worst by over 10⁵ (in Ge). By the later, fuller set of those repeats, about one in nine distances between the minima, and one in seven Huang–Rhys factors, moved by 10% or more. Searching 26 crossings in all coordinates changed their barriers by about 20% of their mean, and lowered 5 by over 0.1 eV. In a small cell, VASP's HSE06 repeated 172 sums of the two relaxation energies to 0.3% of their mean in the wider gaps, and to 0.5% in the narrower. In one more it ended in another electronic state, and was 55% higher. A barrier that rests on an extended curve is rough. Searching 61 defects again, with three times the random moves, found a lower state at 7 of their 183 stable charges (4%).", "definitions": "Q is the mass-weighted distance along the straight line from the higher charge's minimum (x = 0) to the lower's (x = 1). A charge's relaxation energy is its energy at the other's structure above its own minimum. Its phonon energy is from the cell's curvature along Q about that minimum, and its Huang–Rhys factor counts the phonons in its relaxation. A barrier on the curves is the least classical energy at which the two states meet, with the carrier at its band's edge. Tunnelling or a crossing off the line can make a real activation energy far lower, and a repulsive centre's field adds to it. Marcus's is (released − λ)²/4λ, for the mean relaxation energy λ, where the two are within twofold. A capture is inverted if it releases more than the final charge's relaxation energy. Light's energies are vertical ones, between the level and that band's edge. They're given where they lie in the gap and both charges keep the carrier on the defect, and don't show that it glows. A width is at half height, for a Gaussian. It takes one vibration along the line for all those in the cell, and so is narrower than they would give wherever soft and stiff ones both take part. A cross-section is for direct capture by many phonons alone, into one final structure, and is the coefficient over √(3kT/m), with the density-of-states mass. It leaves out capture through excited or hydrogen-like states, other vibrations, Auger capture and light, so a real one can be far larger. The carrier is taken to be in its band, though many oxides trap holes by themselves. A host's atom between the sites, with an empty site beside it, has sometimes just swung aside by about 1 Å, with its bonds whole. A small v is a vacancy.", "notes_with_values_in_HSE06_unless_they_name_another_method": ["Some of these results are doubtful; see the notes after them."], "band_gap_eV": {"HSE06": 5.59, "DD-r²SCAN": 6.65, "HISS": 6.62, "r²SCAN": 4.91}, "level_above_valence_band_eV": {"HSE06": 4.37, "DD-r²SCAN": 4.92, "HISS": 4.85, "r²SCAN": 3.87}, "distance_between_the_minima_u½Å": {"HSE06": 1.25, "DD-r²SCAN": 1.22, "HISS": 1.21, "r²SCAN": 1.26}, "longest_move_of_an_atom_Å": {"HSE06": 0.21, "DD-r²SCAN": 0.2, "HISS": 0.19, "r²SCAN": 0.21}, "part_of_each_relaxation_energy_from_ions_beyond_the_cell_eV": 0.2, "states": [{"charge": -1, "net_spin_μB": 1, "structure_in_HSE06": "One B lies 0.68 Å from a 4-fold site of Al, with 3 N at 1.57 Å. One B lies 0.67 Å from a 4-fold site of Al, with 3 N at 1.57 Å. Those two atoms are 2.07 Å apart.", "relaxation_energy_eV": {"HSE06": 1.5, "DD-r²SCAN": 1.59, "HISS": 1.61, "r²SCAN": 1.5}, "phonon_energy_meV": {"HSE06": 72, "DD-r²SCAN": 78, "HISS": 79, "r²SCAN": 72}, "Huang_Rhys_factor": {"HSE06": 20.0, "DD-r²SCAN": 20.0, "HISS": 20.0, "r²SCAN": 20.0}}, {"charge": -2, "net_spin_μB": 0, "structure_in_HSE06": "One B lies 0.88 Å from a 4-fold site of Al, with 3 N at 1.62 to 1.64 Å, 1 B at 1.72 Å and 1 Al at 2.31 Å. One B lies 0.88 Å from a 4-fold site of Al, with 3 N at 1.62 to 1.64 Å, 1 B at 1.72 Å and 1 Al at 2.31 Å. Those two atoms are 1.72 Å apart.", "relaxation_energy_eV": {"HSE06": 1.44, "DD-r²SCAN": 1.51, "HISS": 1.54, "r²SCAN": 1.44}, "phonon_energy_meV": {"HSE06": 101, "DD-r²SCAN": 104, "HISS": 105, "r²SCAN": 101}, "Huang_Rhys_factor": {"HSE06": 14.0, "DD-r²SCAN": 14.0, "HISS": 15.0, "r²SCAN": 14.0}}], "electron_capture": {"reaction": "B_Al–B_Al(-1) + e⁻ → B_Al–B_Al(-2)", "centre": "repulsive", "energy_released_eV": {"HSE06": 1.23, "DD-r²SCAN": 1.73, "HISS": 1.77, "r²SCAN": 1.04}, "barrier_on_the_curves_eV": {"HSE06": 0.01, "DD-r²SCAN": 0.01, "HISS": 0.01, "r²SCAN": 0.03}, "Marcus's_barrier_eV": {"HSE06": 0.01, "DD-r²SCAN": 0.01, "HISS": 0.01, "r²SCAN": 0.03}, "emitted_light_eV": {"DD-r²SCAN": 0.22, "HISS": 0.22}, "absorbed_light_that_frees_the_carrier_eV": {"HSE06": 2.73, "DD-r²SCAN": 3.31, "HISS": 3.38, "r²SCAN": 2.54}, "direct_multiphonon_cross_section_at_300_K_cm²": {"HSE06": 8.9e-17, "DD-r²SCAN": 1.1e-16, "HISS": 1e-16, "r²SCAN": 4.4e-17}, "its_range_among_the_hybrids_in_decades": 0.1, "in_HSE06": {"coupling_eV_per_u½Å": 0.11, "coupling_taken_at": "B_Al–B_Al(-2)", "Sommerfeld_factor_at_300_K": 0.0077, "coefficient_at_300_K_cm³_per_s": 1.9e-09, "cross_section_cm²": {"150 K": 2.2e-17, "450 K": 1.5e-16}, "its_activation_energy_near_300_K_eV": 0.04}}, "hole_capture": {"reaction": "B_Al–B_Al(-2) + h⁺ → B_Al–B_Al(-1)", "centre": "attractive", "energy_released_eV": {"HSE06": 4.37, "DD-r²SCAN": 4.92, "HISS": 4.85, "r²SCAN": 3.87}, "barrier_rests_on_an_extended_curve_in": "HSE06, DD-r²SCAN, HISS and r²SCAN", "barrier_on_the_curves_eV": {"DD-r²SCAN": "over 2.5"}, "Marcus's_barrier_eV": {"HSE06": 1.43, "DD-r²SCAN": 1.84, "HISS": 1.7, "r²SCAN": 0.98}, "emitted_light_eV": {"HSE06": 2.87, "DD-r²SCAN": 3.34, "HISS": 3.24, "r²SCAN": 2.37}, "its_width_at_0_K_eV": {"HSE06": 0.87, "DD-r²SCAN": 0.91, "HISS": 0.93, "r²SCAN": 0.86}, "absorbed_light_that_frees_the_carrier_eV": {"DD-r²SCAN": 6.43, "HISS": 6.4}, "doubts_on_the_cross_section": "With the coupling at B_Al–B_Al(-2) instead, HSE06 gives 2.6e-24 cm². An attractive centre often captures much faster through its hydrogen-like states.", "direct_multiphonon_cross_section_at_300_K_cm²": {"HSE06": 2.5e-22, "DD-r²SCAN": 6.7e-24, "HISS": 3.7e-23, "r²SCAN": 4.8e-20}, "its_range_among_the_hybrids_in_decades": 1.6, "in_HSE06": {"coupling_eV_per_u½Å": 0.019, "coupling_taken_at": "B_Al–B_Al(-1)", "Sommerfeld_factor_at_300_K": 32.0, "coefficient_at_300_K_cm³_per_s": 2.3e-15, "cross_section_cm²": {"150 K": 3.7e-22, "450 K": 3.7e-22}, "its_activation_energy_near_300_K_eV": 0.0}}, "agreement_between_methods": {"the_level_lies": {"in the gap's upper half": "HSE06, DD-r²SCAN, HISS and r²SCAN"}, "the_lower_barrier_on_the_curves_is": {"the electron's": "HSE06, DD-r²SCAN, HISS and r²SCAN"}, "the_electron's_capture_is": {"not inverted": "HSE06 and r²SCAN", "inverted": "DD-r²SCAN and HISS"}, "the_hole's_capture_is": {"inverted": "HSE06, DD-r²SCAN, HISS and r²SCAN"}, "range_of_λ_among_the_hybrids_as_percent_of_its_mean": 7}, "atoms_in_HSE06": {"orbital_that_takes_the_carrier": "By Löwdin's projections at x = 0.5 and one k-point, which can make like atoms differ, it has 28% on B1 (mostly p), 28% on B2 (mostly p) and 6% on N5 (mostly p), and 2% on the half of the atoms that is furthest from the defect.", "bonds_and_near_distances_that_change_most_Å_from_-1_to_-2": ["B1–B2 2.067 → 1.721", "Al1–B2 2.538 → 2.310", "Al1–B1 2.538 → 2.310", "Al2–N5 2.008 → 1.937", "N3–B2 1.570 → 1.637", "N1–B1 1.570 → 1.636"], "columns": "atom | place at x = 0, in Å from the defect's middle | move to x = 1, in Å | moments at x = 0 and 1, in μB | Bader charges likewise", "nearest_atoms": ["B1 | -1.03 0.00 0.00 | 0.17 0.10 0.05 | 0.22 0.00 | 1.95 1.44", "B2 | 1.03 0.00 0.00 | -0.17 0.10 0.05 | 0.22 0.00 | 1.95 1.44", "N1 | -1.49 -0.28 1.48 | -0.01 0.00 0.04 | 0.03 0.00 | -2.43 -2.41", "N2 | -1.51 1.30 -0.74 | -0.03 0.03 -0.03 | 0.05 0.00 | -2.44 -2.41", "N3 | 1.48 -0.27 1.48 | 0.01 0.00 0.04 | 0.03 0.00 | -2.43 -2.40", "N4 | 1.51 1.30 -0.74 | 0.03 0.03 -0.03 | 0.05 0.00 | -2.44 -2.41", "Al1 | 0.00 2.31 -0.20 | 0.00 -0.07 0.03 | 0.06 0.00 | 2.47 2.48", "Al2 | 0.00 -2.93 -0.23 | 0.00 0.02 -0.01 | 0.02 0.00 | 2.47 2.48"]}, "curves_in_HSE06": {"columns": "x | Q in u½Å | the cell's energy in eV above its own minimum, of B_Al–B_Al(-1) | of B_Al–B_Al(-2). Brackets mark a point that the curve leaves out, as one charge's electrons are changing their state there or before it, and a dash one that wasn't obtained.", "points": ["-2.08 | -2.60 | 2.565 | –", "-1.48 | -1.85 | 1.388 | (3.818)", "-0.86 | -1.08 | 0.537 | (2.847)", "-0.36 | -0.45 | 0.109 | 1.930", "0.00 | 0.00 | 0.000 | 1.239", "0.25 | 0.31 | 0.065 | 0.780", "0.50 | 0.63 | 0.283 | 0.386", "0.75 | 0.94 | 0.684 | 0.107", "1.00 | 1.25 | 1.299 | 0.000", "1.29 | 1.62 | 2.335 | 0.182", "1.52 | 1.91 | (3.061) | 0.630", "1.76 | 2.20 | – | 1.432", "1.98 | 2.48 | – | 2.639"]}, "host_crystal": {"primitive_cell_Å": ["3.1071 0.0000 0.0000", "-1.5536 2.6908 0.0000", "0.0000 0.0000 4.9789"], "supercell_matrix": [[-4, 0, 0], [1, -2, 2], [2, 5, 0]], "nearest_image_Å": 12.4, "means_over_directions_in_r²SCAN": {"optical_permittivity": 4.24, "static_permittivity": 8.23, "mean_longitudinal_optical_phonon_meV": 113}, "masses_of_one_band_and_valley_in_HSE06": {"electron": {"density_of_states": 0.3, "harmonic_mean": 0.3}, "hole": {"density_of_states": 1.6, "harmonic_mean": 0.64}}}, "notes_on_the_results": {"notes_with_values_in_HSE06_unless_they_name_another_method": ["This B_Al–B_Al(-1) lies 0.34 eV above the lowest that was found at that charge, and so is metastable. The level between the two charges' lowest states is at 4.71 eV from the valence band's edge.", "B_Al–B_Al(-1) is never the lowest charge (a negative U), by at least 0.40 eV: 0 and -2 are equal at 5.11 eV from the valence band's edge."]}, "run_times": ["HSE06 relaxation and search for lower electronic states in our DFT code, 4 runs (160 atoms): 17 to 27 s each on one H100.", "HSE06 in our DFT code: both charges' relaxations, the points of both curves, and the searches for lower electronic states (160 atoms): 111 s on one H100.", "HSE06 relaxation of the perfect supercell, and band edges in the primitive cell, in our DFT code (160 atoms): 16 s on one H200.", "HSE06 electron–phonon couplings with the band edges in our DFT code (160 atoms): 78 s on one H100.", "DD-r²SCAN in our DFT code: both charges' relaxations, the points of both curves, and the searches for lower electronic states (160 atoms): 136 s on one H100.", "DD-r²SCAN relaxation of the perfect supercell, and band edges in the primitive cell, in our DFT code (160 atoms): 17 s on one H200.", "HISS in our DFT code: both charges' relaxations, the points of both curves, and the searches for lower electronic states (160 atoms): 141 s on one H100.", "HISS relaxation of the perfect supercell, and band edges in the primitive cell, in our DFT code (160 atoms): 34 s on one H200.", "r²SCAN in our DFT code: both charges' relaxations, the points of both curves, and the searches for lower electronic states (160 atoms): 365 s on 32 vCPUs (Intel Xeon 6975P-C).", "r²SCAN relaxation of the perfect supercell, and band edges in the primitive cell, in our DFT code (160 atoms): 12 s on one H200."]}